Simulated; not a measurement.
{"formula": "Ni2Pt4Cu3", "space_group": "C2/m", "property": "orbital make-up of the electronic states", "method": {"name": "r²SCAN, with Löwdin's projections of the states", "program": "our DFT code", "known_error": "In our tests on 61 crystals, our DFT code and VASP agreed within 0.05 eV on a centre and 1 point on a share nine times in ten, but another choice of orbitals often changes a share by 10 to 60% of itself, and typically moves a centre by 0.1 eV, or by 0.3 for an early metal's d and 0.7 for a metal's p."}, "notes": ["Our DFT code projects the states on free atoms' orbitals, made orthogonal by Löwdin's method, and our own script averages over energy, so counts and shares are approximate.", "A shell's centre is the mean energy of the middle 80% of its filled states, over all its element's atoms, and its marks are the means around their 10% and 90% points. Its count includes its share of the bonds, so a formally empty shell has one too.", "Energies are from the Fermi level, and states are counted down to −12 eV. A shell may have gaps between its marks, so its centre is a mean and needn't be a level. Weight in a distant band can pull a mark far out, and the centre too.", "Densities of states are of both spins, and are converged to about 5%, except beside narrow peaks and in dips. Those at the Fermi level are averaged over about 0.1 eV, so beside a steep edge they take in its tail.", "The rest of the states lies in shells that aren't named, such as most elements' outer s, or in no orbital, as between the atoms. Most metals' empty p shells aren't projected on, so their neighbours' counts and shares take in part of that weight.", "These states are calculated without spin–orbit coupling, which would split Pt 5d.", "The remaining notes are on the crystal's structure and ground state.", "r²SCAN can give a metal moments that are too large, or that the real one lacks, and can choose the wrong order."], "structure": {"cell": {"a": 8.152, "b": 3.812, "c": 7.918, "beta": 105.76}, "sites": [["Ni", "4i", 0.3323, 0, 0.7752], ["Pt", "4i", 0.005, 0, 0.3338], ["Pt", "4i", 0.334, 0, 0.1129], ["Cu", "2a", 0, 0, 0], ["Cu", "4i", 0.3341, 0, 0.4492]], "relaxed_in": "r²SCAN", "starting_structure": "a calculated one from the Alexandria database"}, "values": {"filled_shells": {"Ni 3d": {"electrons_per_atom": 8.7, "centre_eV": -2.08, "lower_mark_eV": -4.4, "upper_mark_eV": -0.6}, "Pt 5d": {"electrons_per_atom": 9.1, "centre_eV": -3.47, "lower_mark_eV": -5.8, "upper_mark_eV": -0.9}, "Cu 3d": {"electrons_per_atom": 9.7, "centre_eV": -2.58, "lower_mark_eV": -4.5, "upper_mark_eV": -1.1}}, "states_at_the_fermi_level_per_eV_per_atom": 0.62, "mean_states_per_eV_per_atom_in_ranges_from_the_fermi_level": {"−1.5 to 0 eV": 1.49, "−0.3 to 0 eV": 0.66, "0 to 0.3 eV": 0.58, "0 to 1.5 eV": 0.46}, "shares_at_the_fermi_level_percent": {"Pt 5d": 41, "Ni 3d": 35, "Cu 3d": 11, "the rest": 14}, "states_at_the_fermi_level_per_eV_per_atom_of_its_element": {"Ni 3d": 0.96, "Pt 5d": 0.57, "Cu 3d": 0.2}}, "ground_state": {"method": "r²SCAN", "program": "our DFT code", "energy_above_hull_meV_per_atom": 24, "magnetic_order": "ferromagnetic"}, "notes_on_the_results": {"notes": ["Within 1.5 eV of the Fermi level the density of states, per eV and atom and averaged over about 0.1 eV, is highest (2.11) at −1.25 eV. Within 1.5 eV of the Fermi level it is lowest (0.28) at the upper end of that range."]}, "run_times": {"this_property": ["Our DFT code, r²SCAN single point with density of states (9 atoms, 500 k-points, 3,249-point k-mesh for the density of states, spin-polarised): 95 s on 16 vCPUs (AMD EPYC)."]}}